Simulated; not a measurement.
{"formula": "IrAl4Ge", "space_group": "I4_1/amd", "property": "surface energy and work function", "of": {"face": "(1 0 1)", "terminations": ["2 Al, with Ir at 0.54 Å beneath it as cut", "Ge, with 2 Al at 0.67 Å beneath it as cut"]}, "method": {"name": "r²SCAN on a slab", "program": "dft", "known_error": "In our r²SCAN tests, work functions were 0.2 eV too low on average and up to 0.7 (37 faces of 16 crystals), and five elements' mean surface energies within 21% of measurement; compounds' are untested."}, "notes": ["The surface stress is rough: in our test on one face of a metal, it went from 0.8 to 1.9 N/m with the mesh and the thickness.", "The cut breaks 15.1 Al–Ge (2.66 Å), 5.0 Al–Al (2.96 Å) and 5.0 Ir–Al (2.50 Å) bonds per nm², besides 5.0 Al–Al (2.99 Å) contacts, for the two new faces together.", "The slab's two sides differ, so its energy and stress are their means, and any pair of numbers is in the order of the terminations.", "The slab is bare and stoichiometric. A learned potential (PET-OMat) chose its cut and starting positions, from which r²SCAN relaxed it, with its middle held. A reconstruction may have been missed, and no other thickness was tried.", "The values leave out spin–orbit coupling."], "structure": {"origin_choice": 2, "cell": {"a": 5.985, "c": 11.818}, "sites": [["Ir", "4a", 0, 0.75, 0.125], ["Al", "16f", 0.227, 0, 0], ["Ge", "4b", 0, 0.25, 0.375]], "relaxed_in": "r²SCAN", "starting_structure": "a calculated one from the Alexandria database", "slab": {"atoms": 24, "thickness_A": 10.7, "surface_cell": {"a": 5.99, "b": 7.27, "gamma": 114.3}}}, "values": {"mean_surface_energy_J_per_m2": 1.41, "work_function_eV": [4.14, 4.92], "mean_tensile_surface_stress_averaged_over_directions_N_per_m": 1.0, "outer_atoms_move_out_from_slab_middle_A": [{"Al": -0.14}, {"Ge": 0.11}]}, "ground_state": {"method": "r²SCAN", "program": "dft", "energy_above_hull_meV_per_atom": 0, "magnetic_order": "none"}, "notes_on_the_results": {"notes": ["Another cut of this face gives 1.32 J/m²."]}, "run_times": {"this_property": ["The learned potential PET-OMat, first guess at the structure, which DFT may not use (12 atoms): 7 s on 4 vCPUs (Intel Xeon).", "The learned potential PET-OMat, screening and relaxations of candidate slabs, 3 runs (at most 112 atoms): from 55 s (1 face) to 4.5 min (12 faces) on 16 vCPUs (AMD EPYC), summing to 6.9 min.", "r²SCAN relaxation in a fixed cell, 6 runs (cell with vacuum): from 16 s (24 atoms, 49 k-points, 4 steps) to 57 s (48 atoms, 20 k-points, 7 steps) on 16 vCPUs (AMD EPYC), summing to 3.3 min.", "r²SCAN single point, 11 runs: from 17 s (12 atoms, 1,100 k-points) to 60 s (24 atoms, 520 k-points) on 16 vCPUs, summing to 6.0 min.", "Together these used 4.3 vCPU-hours.", "These runs were for 6 cuts of its faces together."]}}